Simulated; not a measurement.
{"formula": "GdAl3(BO3)4", "space_group": "C2", "property": "band gap", "method": {"name": "HSE06, without phonons or spin–orbit coupling", "program": "dft", "known_error": "In our tests on 19 crystals other than halides to which it gave over 6 eV, HSE06 missed the measured gap, mostly an edge of absorption, by 0.65 eV on average, and was usually too narrow."}, "notes": ["The least direct gap is taken within one spin.", "HSE06's band edges were sought on its k-mesh, at points where the ground state's bands lie at or near their edges, and where its own levels pointed to a narrower gap. So a place that symmetry doesn't fix is usually taken from those bands, and is only rough.", "HSE06 with spin–orbit coupling isn't set up here for magnets.", "Coordinates of k are in the reciprocal axes of the conventional cell.", "The remaining notes are on the crystal's structure and ground state.", "r²SCAN can choose the wrong magnetic order, or give one to a crystal that really has none."], "caution": "The crystal's structure or ground state is in some doubt; see the notes after the results.", "structure": {"cell": {"a": 7.22, "b": 9.321, "c": 16.18, "beta": 90.5}, "sites": [["Gd", "2a", 0, -0.0028, 0], ["Gd", "4c", 0.1702, 0.9265, 0.668], ["Al", "2a", 0, 0.5504, 0], ["Al", "4c", 0.0376, 0.2111, 0.8143], ["Al", "4c", 0.1299, 0.7127, 0.8523], ["Al", "4c", 0.1673, 0.3723, 0.6656], ["Al", "4c", 0.2034, 0.705, 0.4813], ["B", "2b", 0, 0.4279, 0.5], ["B", "2b", 0, 0.9845, 0.5], ["B", "4c", 0.035, 0.6488, 0.3145], ["B", "4c", 0.1301, 0.1486, 0.3524], ["B", "4c", 0.1666, 0.4904, 0.1634], ["B", "4c", 0.1658, 0.9331, 0.1699], ["B", "4c", 0.2026, 0.2746, 0.9814], ["O", "2b", 0, 0.5762, 0.5], ["O", "2b", 0, 0.8363, 0.5], ["O", "4c", 0.008, 0.2252, 0.3031], ["O", "4c", 0.0231, 0.5041, 0.3255], ["O", "4c", 0.0316, 0.8654, 0.1234], ["O", "4c", 0.0379, 0.5654, 0.1177], ["O", "4c", 0.0686, 0.7246, 0.7411], ["O", "4c", 0.0983, 0.2002, 0.9255], ["O", "4c", 0.1248, 0.3535, 0.5492], ["O", "4c", 0.1396, 0.0035, 0.3414], ["O", "4c", 0.1387, 0.053, 0.5423], ["O", "4c", 0.1592, 0.7236, 0.3635], ["O", "4c", 0.1645, 0.3422, 0.1678], ["O", "4c", 0.1683, 0.0815, 0.1659], ["O", "4c", 0.1748, 0.6976, 0.9699], ["O", "4c", 0.192, 0.4192, 0.9936], ["O", "4c", 0.1989, 0.0586, 0.7906], ["O", "4c", 0.2064, 0.3577, 0.784], ["O", "4c", 0.2342, 0.2243, 0.4079]], "relaxed_in": "r²SCAN", "starting_structure": "a measured one from the Crystallography Open Database"}, "values": {"band_gap_eV": 7.06, "gap_type": "indirect", "valence_top_at": "zone-boundary point k = (0, 1, 0)", "conduction_bottom_at": "zone-boundary point k = (0, 0, 0.5)", "least_direct_gap_eV": 7.1, "least_direct_gap_at": "near k = (0.33, 0, 0)", "band_gap_with_spin_orbit_eV": null}, "measured": ["Measured on GdAl3(BO3)4 (R32): optical gap 7.08 eV (UV transmission cut-off edge)."], "ground_state": {"method": "r²SCAN", "program": "dft", "energy_above_hull_meV_per_atom": 0, "band_gap_eV": 4.51, "magnetic_order": "ferromagnetic", "kind_of_order_is_decided_in_this_method": false}, "notes_on_the_results": {"notes": ["Both edges belong to the majority spin.", "The remaining notes are on the crystal's structure and ground state.", "The magnetic order is undecided, since the lowest states are too close to rank with confidence."]}, "run_times": {"this_property": ["HSE06 single point with band energies (60 atoms, 12 k-points, bands at 5 k-points, spin-polarised): 2.6 min on 16 vCPUs (AMD EPYC)."]}}